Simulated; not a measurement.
{"fragment": "CoH(PF3)4", "formula": "CoP4HF12", "covered_by": "Si*, 24 in the cell, or 15.4 a nm²", "face": "CoSi(100)", "about": "Part of a network of reactions for the thermal atomic layer deposition of CoSi on itself. The slab was cut from the crystal at rev-vdW-DF2's lattice (a = 4.419 Å), and is 7.5 Å thick, with its lowest 50% of atoms held and Co and Si outermost. In rev-vdW-DF2 it had the lowest surface energy, by only 1 to 3%, of 29 endings of 6 low-index faces that aren't polar, each in its smallest cell, at chemical potentials midway between those of the film's equilibria with its two neighbouring solids. In rev-vdW-DF2's tests of this slab with Cl, CO and an adatom, a finer k-mesh than the energies' moved an energy of adsorption by up to 0.008 eV (0.5%), a wider cell (where the site was the same) by 0.005 eV (0.3%), and more held layers by 0.01 eV (0.7%), where the percentages are of those energies' mean size. The clean slab has no moment in rev-vdW-DF2, but r²SCAN+rVV10 has a magnetic state that is 20 meV an atom lower, which isn't used.", "method": "Plane-wave PAW DFT in our DFT code. rev-vdW-DF2 made the structures and vibrations, from starts that learned potentials proposed, and r²SCAN+rVV10, optB88-vdW and RPBE are single points on those structures. optB88-vdW is close kin to rev-vdW-DF2, so their agreement shows little. RPBE has no dispersion, so it binds large fragments too weakly, to the slab and to each other. A star marks what is adsorbed. Energies are electronic, with no zero-point energy unless they say so. PET-MAD ran with D3 dispersion. The slab is Co64Si64, with its lowest 64 atoms held, in a cell of 1.56 nm² by 30 Å, with a dipole correction. Its k-mesh is 2×2 shifted for structures and 2×2 shifted for energies, which are extrapolated from a Gaussian smearing of 0.2 eV. Each energy had a search for lower electronic states. rev-vdW-DF2's also tested for a magnet, and the other methods have spin only where it found one. In a bond or a structure the slab's atoms are marked (s) and the layer's (l), and z is from the slab's highest atom under the layer alone. Atoms count as bonded within 1.22 times the sum of their covalent radii plus 0.1 Å, and hollows of different stacking aren't told apart. Wavenumbers are with the slab held still, so by the reduced mass the stretch of a bond to one of its atoms is too low, by up to about half where that atom is much the lighter. The layer is held still too, so the stretch of a heavy atom's bond to one of its light atoms can be several times too low. The layer serves as the surface. Its atoms stay near their places in the lowest arrangement found in which all touch the slab, and none of the slab's moves by over about 1.8 Å. Each energy is taken against that layer alone. Whatever the equation names is added to the whole layer. Whether such a layer would form, or last at a process's temperature, isn't tested here.", "the_layer_alone_in_rev-vdW-DF2": {"copies_by_their_bonds": {"Si to 1 Co and 1 Si": 12, "Si to 1 Co and 2 Si": 6, "Si to 1 Co": 4, "Si to 2 Co and 2 Si": 2}, "contacts_of_bonding_length_between_copies": {"Si–Si": 36}}, "known_errors": ["Against 9 binding energies of H, O and small molecules on Ru, Rh and Ir, derived from measurements, the mean absolute error was 0.33 eV (29% of the mean size) in rev-vdW-DF2, 0.49 (43%) in r²SCAN+rVV10, 0.33 (29%) in optB88-vdW and 0.29 (25%) in RPBE. In rev-vdW-DF2, all of them were too strong. RPBE's error is mostly that of NH₃ and two alkanes, which it binds too weakly or not at all. In rev-vdW-DF2, 7 differences between them of over 0.2 eV (0.61 on average) were 25% off, and 100% had the right sign. So rev-vdW-DF2 missed our pass mark (0.2 eV and 25%, with differences under 50% off and 85% right in sign). Trends between faces are barely tested. No measured case had a halogen, a precursor or a large ligand, or was on Mo or a compound.", "In all 26 whole reactions that were checked against tabulated enthalpies (of metal halides, carbonyls and RuO₄), all four methods put the way from the gaseous precursor to the film too far uphill, by a mean 1.6 to 1.9 eV a molecule (47% to 57% of the mean size). Their spread doesn't show this error, and how it's shared among the steps is unknown.", "That check is of clean faces. Among spectators only two values were checked, water's binding among O on Ru and CO's barrier to burning among O on Rh (with 0.44 of a layer, against the measured 0.5), and the mean absolute error was 0.18 eV (20% of the mean size) in rev-vdW-DF2, 0.33 (37%) in r²SCAN+rVV10, 0.18 (21%) in optB88-vdW and 0.27 (30%) in RPBE. These are too few for a pass.", "A lower arrangement may exist. A fragment that is no step's reactant has seldom had such a start.", "Of 161 random states and tops on covered faces, a search twice as long from another seed found one lower by over 0.1 eV for 29 (18%), by 1.12 eV at most, and only a higher one for 25. It found one for 1 of the 2 that had none.", "In 14 random cases with no spin in the narrower cells, VASP's r²SCAN+rVV10 gave the saddles' heights over their two ends within 0.008 eV of this program's on average (1.0% of their mean size), and 0.04 eV at worst."], "search": "The learned potential PET-MAD relaxed 112 starts, and then 96 changes to the lowest. The starts brought the free molecule down onto the layer, so a lower form may lie behind a barrier. Another learned potential relaxed the lowest again, with more starts. DFT relaxed 4 of the proposed structures.", "reaction": "CoH(PF3)4(g) → CoH(PF3)4*", "its_energy_eV": {"covered": {"rev-vdW-DF2": -0.67, "r²SCAN+rVV10": -0.7, "optB88-vdW": -0.89, "RPBE": 0.28, "range": "1.17 eV, 184% of their mean size (0.22 eV without RPBE)", "signs": "differ, but only by RPBE's"}, "clean": {"rev-vdW-DF2": -0.72, "r²SCAN+rVV10": -0.84, "optB88-vdW": -0.95, "RPBE": 0.58}}, "rise_from_the_clean_face_eV": {"rev-vdW-DF2": 0.05, "r²SCAN+rVV10": 0.13, "optB88-vdW": 0.06, "RPBE": -0.3, "range": "0.43 eV, 319% of their mean size (0.08 eV without RPBE)", "signs": "differ, but only by RPBE's"}, "in_rev-vdW-DF2": {"bonded": "no bond to the slab", "bonded_on_the_clean_face": "no bond to the slab", "bonds_to_the_slab_Å": "none, and the nearest contact is 2.46 Å", "own_bonds_Å": {"Co1–P3": 2.08, "F2–P3": 1.57, "P3–F4": 1.57, "P3–F5": 1.57, "Co1–P7": 2.06, "F6–P7": 1.58, "P7–F8": 1.58, "P7–F9": 1.58, "Co1–P11": 2.06, "F10–P11": 1.58, "P11–F12": 1.58, "P11–F13": 1.58, "Co1–P15": 2.06, "F14–P15": 1.58, "P15–F16": 1.58, "P15–F17": 1.58, "Co1–H18": 1.53}, "bader_charge_e": -0.2, "bader_charges_e": {"Co1": 0.0, "F2": -0.79, "P3": 2.4, "F4": -0.79, "F5": -0.79, "F6": -0.81, "P7": 2.37, "F8": -0.79, "F9": -0.81, "F10": -0.81, "P11": 2.36, "F12": -0.79, "F13": -0.8, "F14": -0.81, "P15": 2.37, "F16": -0.79, "F17": -0.81}, "work_function_eV": {"the_layer_alone": 4.55, "with_it": 4.64}, "wavenumbers_cm-1": "8 11 15 28 29 31 34 39 42 45 52 54 70 71 76 175 181 182 203 212 214 215 221 223 330 333 333 341 348 350 356 359 387 388 396 489 490 500 505 650 677 788 790 800 810 813 815 818 821 842 852 856 885 1655", "structure_Å": "Co1 0.00 0.00 6.12; F2 -1.31 -0.07 9.00; P3 0.05 -0.02 8.20; F4 0.72 1.18 8.97; F5 0.78 -1.20 8.94; F6 2.57 1.27 4.81; P7 2.02 0.10 5.73; F8 3.08 0.24 6.90; F9 2.72 -1.09 4.96; F10 -0.53 2.81 4.79; P11 -1.08 1.73 5.82; F12 -1.40 2.72 7.01; F13 -2.55 1.64 5.23; F14 -0.27 -2.90 4.92; P15 -0.98 -1.78 5.78; F16 -1.46 -2.71 6.97; F17 -2.34 -1.75 4.97; H18 -0.04 -0.03 4.59"}, "doubts": ["Some of these results are doubtful; see the notes after them."], "notes_on_the_results": {"doubts": ["The layer itself may not last. In rev-vdW-DF2 a structure of it in which a copy rose out of contact with the slab lay 0.13 eV lower, and was set aside."]}, "run_times": ["a search for a fragment's layers with the learned potential PET-MAD (160 atoms): 7,965 s on 16 vCPUs (AMD EPYC).", "anneals by molecular dynamics, and relaxations with a learned potential, and not DFT (152 atoms): 107 s on one shared H100.", "relaxations with a learned potential, and not DFT, 2 runs (152 to 170 atoms): 2 to 49 s each on one shared H100.", "rev-vdW-DF2 relaxation of a slab in our DFT code, 8 runs (152 to 170 atoms): 182 to 976 s each on 16 vCPUs (AMD EPYC, Intel Xeon).", "rev-vdW-DF2 single point on a slab in our DFT code, with a search for lower electronic states, 4 runs (152 to 170 atoms): 52 to 904 s each on 16 vCPUs (AMD EPYC).", "a search for a fragment's poses with the learned potential PET-MAD (170 atoms): 1,880 s on 16 vCPUs (AMD EPYC).", "r²SCAN+rVV10 single point on a slab in our DFT code, with a search for lower electronic states, 2 runs (152 to 170 atoms): 448 to 526 s each on 16 vCPUs (AMD EPYC, Intel Xeon).", "optB88-vdW single point on a slab in our DFT code, with a search for lower electronic states, 2 runs (152 to 170 atoms): 85 to 123 s each on 16 vCPUs (AMD EPYC, Intel Xeon).", "RPBE single point on a slab in our DFT code, with a search for lower electronic states, 2 runs (152 to 170 atoms): 61 to 77 s each on 16 vCPUs (AMD EPYC, Intel Xeon).", "rev-vdW-DF2 force constants of an adsorbate by finite differences in our DFT code, 3 runs (170 atoms): 2,590 to 2,829 s each on 16 vCPUs (Intel Xeon)."]}